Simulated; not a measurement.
{"formula": "Ga2MoO6", "space_group": "P4_2/mnm", "property": "electric field gradients and quadrupole couplings", "method": {"name": "r²SCAN", "program": "dft", "known_error": "In our tests on 74 crystals, 83 quadrupole couplings of various elements lay typically 10% from the measured ones, and within 25% four times in five, though small ones can be far off."}, "notes": ["The gradients are for atoms at rest. Vzz is the tensor's principal value of largest size. A coupling is the size of eQVzz/h, for the isotope's tabulated quadrupole moment Q (Stone, IAEA, INDC(NDS)-0833, 2021). A site's number counts its element's sites in the structure's order."], "caution": "Some of these results are doubtful; see the notes after them.", "structure": {"cell": {"a": 4.58, "c": 8.853}, "sites": [["Ga", "4e", 0, 0, 0.3364], ["Mo", "2a", 0, 0, 0], ["O", "4f", 0.2986, 0.2986, 0], ["O", "8j", 0.3041, 0.3041, 0.3393]], "relaxed_in": "r²SCAN", "starting_structure": "a calculated one from the Alexandria database"}, "values": {"sites": {"Ga": {"Vzz_1e21_V_per_m2": -0.4, "asymmetry": 0.8, "Vzz_axis": "along c", "isotope": "69Ga", "quadrupole_coupling_size_MHz": 1.66, "highest_NQR_line_MHz": 0.913}, "Mo": {"Vzz_1e21_V_per_m2": 3.35, "asymmetry": 0.94, "isotope": "95Mo", "quadrupole_coupling_size_MHz": 1.78, "highest_NQR_line_MHz": 0.476}, "O1": {"Vzz_1e21_V_per_m2": -5.87, "asymmetry": 0.28, "isotope": "17O", "quadrupole_coupling_size_MHz": 3.64, "highest_NQR_line_MHz": 1.07}, "O2": {"Vzz_1e21_V_per_m2": -4.74, "asymmetry": 0.89, "isotope": "17O", "quadrupole_coupling_size_MHz": 2.94, "highest_NQR_line_MHz": 0.791}}}, "ground_state": {"method": "r²SCAN", "program": "dft", "energy_above_hull_meV_per_atom": 72, "magnetic_order": "none"}, "notes_on_the_results": {"notes": ["By Löwdin's projections, Ga's p orbital along the axis of Vzz holds 0.42 electrons, and the two across it 0.42 each on average. These counts move charge from anions to cations, so they compare only between sites with like neighbours, and to about 0.03 electron. In our tests an imbalance of under 0.2 electron followed the gradient poorly.", "Where the asymmetry is near 1, Vzz's sign and axis say little.", "The remaining notes are on the crystal's structure and ground state.", "At its size, the gap in r²SCAN is typically 20 to 40% too narrow, by our tests, and can be under half the real one."]}, "run_times": {"this_property": ["r²SCAN single point with electric field gradients (18 atoms, 192 k-points): 10 s on 4 vCPUs (AMD EPYC).", "r²SCAN single point (18 atoms, 192 k-points): 15 s on 4 vCPUs (AMD EPYC).", "Together these used 1.7 vCPU-minutes."]}}